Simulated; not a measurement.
{"formula": "Ti4ZnSiN2", "space_group": "P-6m2", "property": "electric field gradients and quadrupole couplings", "method": {"name": "r²SCAN", "program": "dft", "known_error": "In our tests on 74 crystals, 83 quadrupole couplings of various elements lay typically 10% from the measured ones, and within 25% four times in five, though small ones can be far off."}, "notes": ["The gradients are for atoms at rest. Vzz is the tensor's principal value of largest size. A coupling is the size of eQVzz/h, for the isotope's tabulated quadrupole moment Q (Stone, IAEA, INDC(NDS)-0833, 2021). A site's number counts its element's sites in the structure's order."], "caution": "Some of these results are doubtful; see the notes after them.", "structure": {"cell": {"a": 2.996, "c": 13.012}, "sites": [["Ti", "2g", 0, 0, 0.3455], ["Ti", "2h", "1/3", "2/3", 0.1689], ["Zn", "1a", 0, 0, 0], ["Si", "1d", "1/3", "2/3", 0.5], ["N", "2i", "2/3", "1/3", 0.2541]], "relaxed_in": "r²SCAN", "starting_structure": "a calculated one from the Open Quantum Materials Database"}, "values": {"sites": {"Ti1": {"Vzz_1e21_V_per_m2": 0.5, "asymmetry": 0.0, "isotope": "49Ti", "quadrupole_coupling_size_MHz": 2.98, "highest_NQR_line_MHz": 0.638}, "Ti2": {"Vzz_1e21_V_per_m2": 1.9, "asymmetry": 0.0, "isotope": "49Ti", "quadrupole_coupling_size_MHz": 11.3, "highest_NQR_line_MHz": 2.43}, "Zn": {"Vzz_1e21_V_per_m2": -9.26, "asymmetry": 0.0, "isotope": "67Zn", "quadrupole_coupling_size_MHz": 27.3, "highest_NQR_line_MHz": 8.2}, "Si": {"Vzz_1e21_V_per_m2": -7.88, "asymmetry": 0.0}, "N": {"Vzz_1e21_V_per_m2": 0.1, "asymmetry": 0.0, "Vzz_axis": "along c", "isotope": "14N", "quadrupole_coupling_size_MHz": 0.047, "highest_NQR_line_MHz": 0.035}}}, "ground_state": {"method": "r²SCAN", "program": "dft", "energy_above_hull_meV_per_atom": 78, "magnetic_order": "none"}, "notes_on_the_results": {"notes": ["By Löwdin's projections, N's p orbital along the axis of Vzz holds 1.42 electrons, and the two across it 1.41 each on average. These counts move charge from anions to cations, so they compare only between sites with like neighbours, and to about 0.03 electron. In our tests an imbalance of under 0.2 electron followed the gradient poorly.", "At Ti1, Ti2, Zn and Si, a coarser mesh of k-points may change the gradient by up to a quarter, or by 0.04 × 10²¹ V/m² where it is small."]}, "run_times": {"this_property": ["r²SCAN single point with electric field gradients (8 atoms, 5,103 k-points): 11 s on 16 vCPUs (AMD EPYC).", "r²SCAN single point with electric field gradients (8 atoms, 2,205 k-points): 25 s on 4 vCPUs (AMD EPYC).", "r²SCAN single point (8 atoms, 1,156 k-points): 22 s on 4 vCPUs (AMD EPYC).", "Together these used 6.1 vCPU-minutes."]}}